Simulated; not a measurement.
{"formula": "YPdP", "space_group": "P6_3/mmc", "property": "orbital make-up of the electronic states", "method": {"name": "r²SCAN, with Löwdin's projections of the states", "program": "our DFT code", "known_error": "In our tests on 61 crystals, our DFT code and VASP agreed within 0.05 eV on a centre and 1 point on a share nine times in ten, but another choice of orbitals often changes a share by 10 to 60% of itself, and typically moves a centre by 0.1 eV, or by 0.3 for an early metal's d and 0.7 for a metal's p."}, "notes": ["Our DFT code projects the states on free atoms' orbitals, made orthogonal by Löwdin's method, and our own script averages over energy, so counts and shares are approximate.", "A shell's centre is the mean energy of the middle 80% of its filled states, over all its element's atoms, and its marks are the means around their 10% and 90% points. Its count includes its share of the bonds, so a formally empty shell has one too.", "Energies are from the Fermi level, and states are counted down to −12 eV, or −17 for Y 4d and P 3p. A shell may have gaps between its marks, so its centre is a mean and needn't be a level. Weight in a distant band can pull a mark far out, and the centre too.", "Densities of states are of both spins, and are converged to about 5%, except beside narrow peaks and in dips. Those at the Fermi level are averaged over about 0.1 eV, so beside a steep edge they take in its tail.", "The rest of the states lies in shells that aren't named, such as most elements' outer s, or in no orbital, as between the atoms. Most metals' empty p shells aren't projected on, so their neighbours' counts and shares take in part of that weight.", "The d shell of Y is wide enough to take in part of the neighbours' states, so its weight in the filled states and at the Fermi level can be too high."], "values": {"filled_shells": {"Y 4d": {"electrons_per_atom": 2.0, "centre_eV": -3.22, "lower_mark_eV": null, "upper_mark_eV": -0.8}, "Pd 4d": {"electrons_per_atom": 9.3, "centre_eV": -3.97, "lower_mark_eV": -5.7, "upper_mark_eV": -2.0}, "P 3p": {"electrons_per_atom": 3.9, "centre_eV": -3.78, "lower_mark_eV": -6.0, "upper_mark_eV": -1.2}}, "states_at_the_fermi_level_per_eV_per_atom": 0.27, "mean_states_per_eV_per_atom_in_ranges_from_the_fermi_level": {"−1.5 to 0 eV": 0.39, "−0.3 to 0 eV": 0.19, "0 to 0.3 eV": 0.33, "0 to 1.5 eV": 0.41}, "shares_at_the_fermi_level_percent": {"Y 4d": 58, "P 3p": 12, "Pd 4d": 9, "the rest": 21}, "states_at_the_fermi_level_per_eV_per_atom_of_its_element": {"Y 4d": 0.46, "Pd 4d": 0.074, "P 3p": 0.097}}, "structure": {"cell": {"a": 4.147, "c": 15.138}, "sites": [["Y", "2a", 0, 0, 0], ["Y", "2b", 0, 0, 0.25], ["Pd", "4f", "1/3", "2/3", 0.131], ["P", "4f", "1/3", "2/3", 0.6196]], "relaxed_in": "r²SCAN", "starting_structure": "a calculated one from the Alexandria database"}, "ground_state": {"method": "r²SCAN", "program": "our DFT code", "energy_above_hull_meV_per_atom": 0, "magnetic_order": "none"}, "notes_on_the_results": {"notes": ["Part of Y 4d lies far down, among the s bands, which pull its lower mark down to −8.5 eV, so that isn't given as a value.", "Within 1.5 eV of the Fermi level the density of states, per eV and atom and averaged over about 0.1 eV, is highest (0.89) at −1.25 eV. Within 1.5 eV of the Fermi level it is lowest (0.15) at −0.30 eV."]}, "run_times": {"this_property": ["Our DFT code, r²SCAN single point with density of states (12 atoms, 300 k-points, 1,620-point k-mesh for the density of states): 23 s on 16 vCPUs (Intel Xeon)."]}}